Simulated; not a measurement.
{"title": "Surface group's replacement, on hydroxylated wurtzite ZnO(0001), with 5.6 bridging OH per nm²: H₂S replaces a surface OH with SH, releasing H₂O", "sort": "surface group's replacement", "process": "Steps of this sort occur in a surface's treatment before or during atomic layer deposition. These molecules and this surface are one of many combinations that were calculated for comparison, and need not be a working process.", "equation": "OH* + H₂S → SH* + H₂O", "notation": "A star marks what is bound to the surface.", "surface": "hydroxylated wurtzite ZnO(0001), with 5.6 bridging OH per nm²", "molecules": ["H₂S, hydrogen sulfide", "H₂O, water"], "series": [{"series": "on several surfaces: H₂S replaces a surface OH with SH, releasing H₂O", "what_changes": "the surface", "here": "hydroxylated wurtzite ZnO(0001), with 5.6 bridging OH per nm²"}, {"series": "on hydroxylated wurtzite ZnO(0001), with 5.6 bridging OH per nm²: HY replaces a surface OH with Y, releasing H₂O", "what_changes": "the molecule HY", "here": "H₂S"}], "method": {"slab": "The slab was cut from the bulk crystal, with 4 bilayers, of which the lowest 2 are held. It has one OH for every two top Zn, at places that were sought with the learned potential PET-MAD and ranked in r²SCAN+rVV10. Its back has H on half of the O, which fills its bands. The cell has r²SCAN+rVV10's own lattice constants. The slab is undoped, so the field of the crystal's spontaneous polarisation isn't screened by carriers. For this record DFT relaxed all but the 54 held atoms of the slab's 114 (Zn₄₈H₁₂O₅₄), in a periodic cell of 11.17 by 11.17 Å at 120° (1.08 nm²) that is 27.5 Å high.", "dft": "Plane-wave PAW DFT in our DFT code, with a cutoff of 540 eV (around which the plane waves fade out), the Γ point alone, Gaussian smearing of 0.01 eV and a dipole correction. Each gas is one molecule in a box, at the same cutoff. Structures were converged on r²SCAN+rVV10's own forces, to 0.03 eV/Å unless a doubt says otherwise, by our optimiser, in which a learned potential only chooses the next point. Each energy is then a single point with a search for lower electronic states, magnetic ones included. The values in HSE06-D3(BJ), rev-vdW-DF2, RPBE and ωB97M-V are such single points on r²SCAN+rVV10's structures, and not those methods' own minima or saddles. RPBE has no dispersion term, so can put a state that dispersion binds, as it does a large adsorbed molecule, far too high.", "search": "Paths were searched with the potential PET-MAD (PET-MAD-S 1.6, learned from r²SCAN without spin), with D3(BJ) added. From 6 choices of reacting atoms it relaxed 198 poses with the bonds half made, tried to climb from 19 of them to saddles, and drove the bonds from 20 other starts, and found 15 paths, repeats included. The choices were of these sorts: in place of an OH bonded to three Zn, with the molecule's hydrogen going straight to the OH; in place of an OH bonded to three Zn, with the molecule's proton passed on by an OH bonded to three Zn. A second learned potential made 142 further searches for saddles and relaxed 200 poses of the adsorbed gas. 6 of the lowest paths were then tried in DFT. The record gives one that runs downhill from the gas if there is one, and otherwise the lowest, preferring those without side reactions. Each saddle has a negative curvature in DFT, and was followed down on both sides. A lower path, or another reaction altogether, may exist. Any barrier between the gas and the path's start wasn't searched for in DFT.", "zero_point_terms": "They are harmonic, from the vibrations of 20 atoms at and around the reacting bonds, with all the others held. Each is for r²SCAN+rVV10's own states, and needn't suit a method whose value is between others.", "warnings": "The optimiser's points go through the program's interface for dynamics, which can warn of a trajectory's energy whenever the search jumps to an unrelated structure. A real change of electronic state at a given structure shows against its single point, and is then listed as a doubt."}, "known_errors": ["This sort of step hasn't been checked against measurements. Where 17 of our saddles' energies from the gas were set against experiments, mostly for small molecules on silicon and metals, r²SCAN+rVV10 was off by 0.38 eV on average (70% of their mean size), and too low in 16. On the same structures the error was 0.30 eV (55%) in rev-vdW-DF2, 0.28 eV (51%) in RPBE.", "In 97 random steps of this kind, searched with one potential, a second search with twice the tries found a path more than 0.1 eV lower, or one with no barrier, in 16, where barriers averaged 0.9 eV. Three slower ones hadn't ended, and neither search can find a mechanism that wasn't among its routes.", "On our structures, mostly of non-metals, VASP's single points repeated 133 of r²SCAN+rVV10's barriers to 0.008 eV on average (1% of their mean size), and 159 reaction energies to 0.012 eV (1%). A finer k-mesh moved such values by under 0.01 eV on average (under 1%), and by 0.17 eV at most.", "Energies are electronic ones, extrapolated to no smearing, with no zero-point, thermal or entropy terms and no spin–orbit coupling. They hold for this slab and coverage, and the slab's size wasn't varied for this case."], "doubts": ["Some of these results are doubtful; see the notes after them."], "reacting_bonds": {"site_and_mechanism": "in place of an OH bonded to three Zn, with the molecule's proton passed on by an OH bonded to three Zn", "bonds_to_form": ["Zn102–S115", "H116–O103", "H109–O106"], "bonds_to_break": ["S115–H116", "O103–H109"], "bonds_free_to_break_or_stay": ["Zn92–O106", "Zn94–O106", "Zn102–O106"]}, "outcome": "One saddle was found on the path. The path's largest rise is from the path's end to the products apart.", "values": [{"quantity": "barrier, for a later part of the step"}, {"quantity": "saddle's energy from the gas, for a later part of the step"}, {"quantity": "reverse barrier, for a part of the step"}, {"quantity": "largest rise, with further reactions"}, {"quantity": "adsorption energy", "definition": "The energy of the adsorbed complex less that of the reactants apart. It's negative where the gas binds, before it reacts. Only places near the reacting sites were searched.", "eV": {"r²SCAN+rVV10": -0.45, "HSE06-D3(BJ)": -0.43, "rev-vdW-DF2": -0.3, "RPBE": 0.21, "ωB97M-V": -0.41}, "agreement": "The slab's 4 methods with dispersion agree on the sign, and span 0.15 eV, or 33% of r²SCAN+rVV10's value. RPBE, without dispersion, has the opposite sign to r²SCAN+rVV10.", "zero_point_term_to_add_eV": {"r²SCAN+rVV10": 0.04}}, {"quantity": "reaction energy, with further reactions"}, {"quantity": "reaction energy to the lowest product found"}, {"quantity": "reaction energy before anything leaves"}, {"quantity": "desorption energy of what leaves, with further reactions"}], "notes": ["In the potential, 8 of the 15 paths that were found reached the product with no saddle.", "No rate is given, since the barrier or the vibrations that were calculated don't support one."], "states": {"about": "All of these are r²SCAN+rVV10's, unless a key names another method. An atom's number is its place in the cell, and a bonded neighbour is any atom within about 1.3 times the sum of the covalent radii, which at a saddle can be a mere contact. Energies count from the surface before the step, with any arriving gas far away. An imaginary wavenumber is from DFT's curvature along a direction that the optimiser's model gave, so its size is a lower limit. Stiff vibrations are the harmonic ones above 1300 cm⁻¹, of the atoms around the reacting bonds alone. A slab's gap and edges are those of the whole thin slab at its k-points, surface states and underside included, so they aren't the material's own. Where a molecule has no bound empty level, its LUMO is a state of its box. The dipole is the whole cell's, and is positive where its positive end is on top.", "in_order": [{"state": "the surface before the step", "is": "a minimum", "lengths_Å": {"H109–O106": 3.36, "O103–H109": 0.96, "Zn92–O106": 2.2, "Zn94–O106": 2.21, "Zn102–O106": 2.09}, "stiff_vibrations_per_cm": [3829, 3830, 3830], "bonded_neighbours_Å": {"Zn92": "O85 1.98, O83 2.05, O80 2.06, O106 2.20, O103 2.20", "Zn94": "O90 1.98, O80 2.05, O82 2.05, O105 2.20, O106 2.21", "Zn102": "O85 1.94, O90 1.94, O84 1.95, O106 2.09", "O103": "H109 0.96, Zn97 2.09, Zn92 2.20, Zn95 2.20", "O106": "H112 0.96, Zn102 2.09, Zn92 2.20, Zn94 2.21", "H109": "O103 0.96"}, "bader_charges_e": {"Zn92": 1.34, "Zn94": 1.34, "Zn102": 1.29, "O103": -1.25, "O106": -1.25, "H109": 0.54}, "gap_eV": {"r²SCAN+rVV10": 1.57, "HSE06-D3(BJ)": 2.86}, "band_edges_from_the_vacuum_eV": {"r²SCAN+rVV10": {"highest_filled": -4.23, "lowest_empty": -2.67}, "HSE06-D3(BJ)": {"highest_filled": -4.99, "lowest_empty": -2.13}}, "dipole_e_Å": 0.35}, {"state": "the arriving gas", "is": "a molecule of H₂S", "lengths_Å": {"S115–H116": 1.34}, "stiff_vibrations_per_cm": [2703, 2716], "bonded_neighbours_Å": {"S115": "H117 1.34, H116 1.34", "H116": "S115 1.34"}, "bader_charges_e": {"S115": 0.05, "H116": -0.03}, "homo_lumo_gap_eV": {"r²SCAN+rVV10": 6.17, "HSE06-D3(BJ)": 6.44}}, {"state": "the adsorbed complex", "is": "a minimum off the path, the lowest that was found with the gas whole, which may lie at another site", "energy_eV": -0.45, "lengths_Å": {"S115–H116": 1.36, "S115–Zn96": 2.97, "S115–Zn102": 3.43}, "stiff_vibrations_per_cm": [2536, 2687, 3818, 3821, 3829], "bonded_neighbours_Å": {"Zn96": "O89 2.00, O79 2.07, O84 2.08, O108 2.21, O104 2.22", "Zn102": "O90 1.93, O85 1.94, O84 1.94, O106 2.14", "S115": "H117 1.34, H116 1.36", "H116": "S115 1.36"}, "bader_charges_e": {"Zn96": 1.35, "Zn102": 1.29, "S115": -0.04, "H116": 0.06, "sum over the atoms from the gas": 0.01}, "gap_eV": {"r²SCAN+rVV10": 1.59, "HSE06-D3(BJ)": 2.89}, "dipole_e_Å": 0.25}, {"state": "the path's start", "is": "a minimum", "energy_eV": -1.78, "lengths_Å": {"Zn102–S115": 4.38, "H116–O103": 0.98, "H109–O106": 1.57, "S115–H116": 2.29, "O103–H109": 1.01, "Zn92–O106": 2.96, "Zn94–O106": 2.2, "Zn102–O106": 2.06}, "stiff_vibrations_per_cm": [1663, 2670, 2832, 3371, 3821, 3826], "bonded_neighbours_Å": {"Zn92": "O85 1.97, O83 1.97, O80 1.98, O103 2.04", "Zn94": "O90 1.97, O82 2.04, O80 2.05, O106 2.20, O105 2.27", "Zn102": "O90 1.96, O84 1.96, O85 1.97, O106 2.06", "O103": "H116 0.98, H109 1.01, Zn92 2.04", "O106": "H112 0.96, Zn102 2.06, Zn94 2.20", "H109": "O103 1.01", "S115": "H117 1.34, Zn97 2.30", "H116": "O103 0.98"}, "bader_charges_e": {"Zn92": 1.3, "Zn94": 1.34, "Zn102": 1.29, "O103": -1.25, "O106": -1.24, "H109": 0.64, "S115": -0.53, "H116": 0.59, "sum over the atoms from the gas": -0.01}, "gap_eV": {"r²SCAN+rVV10": 1.63, "HSE06-D3(BJ)": 2.9}, "dipole_e_Å": -0.24, "other_bonds_since_the_reactants": "Zn97–S115 formed, and Zn95–O103 and Zn97–O103 parted"}, {"state": "the saddle", "is": "a saddle", "energy_eV": -1.41, "lengths_Å": {"Zn102–S115": 2.69, "H116–O103": 0.96, "H109–O106": 1.38, "S115–H116": 3.45, "O103–H109": 1.08, "Zn92–O106": 2.97, "Zn94–O106": 2.01, "Zn102–O106": 2.47}, "angles_deg": {"H116–S115–Zn102": 85, "O106–Zn102–S115": 85, "S115–H116–O103": 106, "H109–O103–H116": 109, "O103–H109–O106": 161, "Zn92–O106–H109": 52, "Zn94–O106–H109": 113, "Zn102–O106–H109": 111}, "imaginary_wavenumber_per_cm": 67, "stiff_vibrations_per_cm": [1592, 1898, 2702, 3806, 3826, 3831], "bonded_neighbours_Å": {"Zn92": "O85 1.94, O83 1.97, O80 1.97, O103 2.05", "Zn94": "O90 1.99, O82 2.00, O106 2.01, O80 2.03", "Zn102": "O85 1.98, O90 1.99, O84 2.00, S115 2.69", "O103": "H116 0.96, H109 1.08, Zn92 2.05", "O106": "H112 0.96, Zn94 2.01", "H109": "O103 1.08", "S115": "H117 1.34, Zn97 2.36, Zn102 2.69", "H116": "O103 0.96"}, "bader_charges_e": {"Zn92": 1.3, "Zn94": 1.33, "Zn102": 1.27, "O103": -1.23, "O106": -1.25, "H109": 0.65, "S115": -0.51, "H116": 0.57}, "gap_eV": {"r²SCAN+rVV10": 1.65, "HSE06-D3(BJ)": 2.87}, "dipole_e_Å": -0.08, "other_bonds_since_the_reactants": "Zn97–S115 formed, and Zn95–O103 and Zn97–O103 parted"}, {"state": "the path's end", "is": "a minimum", "energy_eV": -1.78, "lengths_Å": {"Zn102–S115": 2.43, "H116–O103": 0.96, "H109–O106": 1.02, "S115–H116": 3.77, "O103–H109": 1.58, "Zn92–O106": 3.52, "Zn94–O106": 2.02, "Zn102–O106": 3.94}, "stiff_vibrations_per_cm": [1532, 2306, 2788, 3590, 3819, 3851], "bonded_neighbours_Å": {"Zn92": "O103 1.95, O85 1.95, O80 2.00, O83 2.00", "Zn94": "O80 1.97, O82 1.97, O90 1.98, O106 2.02", "Zn102": "O84 1.97, O90 1.98, O85 1.99, S115 2.43", "O103": "H116 0.96, Zn92 1.95", "O106": "H112 0.97, H109 1.02, Zn94 2.02", "H109": "O106 1.02", "S115": "H117 1.37, Zn97 2.41, Zn102 2.43", "H116": "O103 0.96"}, "bader_charges_e": {"Zn92": 1.3, "Zn94": 1.32, "Zn102": 1.21, "O103": -1.24, "O106": -1.26, "H109": 0.66, "S115": -0.64, "H116": 0.55}, "gap_eV": {"r²SCAN+rVV10": 1.66, "HSE06-D3(BJ)": 2.75}, "dipole_e_Å": -0.25, "other_bonds_since_the_reactants": "Zn97–S115 formed, and Zn94–O105, Zn95–O103 and Zn97–O103 parted"}, {"state": "the surface after the step", "is": "a minimum", "lengths_Å": {"Zn102–S115": 2.34, "H116–O103": 0.96, "S115–H116": 3.5}, "stiff_vibrations_per_cm": [1610, 2786, 3824, 3829], "bonded_neighbours_Å": {"Zn92": "O85 1.91, O80 1.97, O83 1.98, O103 2.09", "Zn94": "O90 1.97, O82 1.98, O80 1.99, O105 2.09", "Zn102": "O84 1.98, O90 1.98, O85 2.01, S115 2.34", "O103": "H116 0.96, H117 1.01, Zn92 2.09", "S115": "Zn97 2.34, Zn102 2.34, Zn96 2.75", "H116": "O103 0.96"}, "bader_charges_e": {"Zn92": 1.3, "Zn94": 1.3, "Zn102": 1.17, "O103": -1.21, "S115": -1.03, "H116": 0.58}, "gap_eV": {"r²SCAN+rVV10": 1.26, "HSE06-D3(BJ)": 2.17}, "band_edges_from_the_vacuum_eV": {"r²SCAN+rVV10": {"highest_filled": -4.69, "lowest_empty": -3.43}, "HSE06-D3(BJ)": {"highest_filled": -5.17, "lowest_empty": -3.0}}, "dipole_e_Å": -0.13, "other_bonds_since_the_reactants": "Zn96–S115, Zn97–S115 and O103–H117 formed, and Zn95–O103, Zn97–O103 and S115–H117 parted"}, {"state": "the leaving gas", "is": "a molecule of H₂O", "lengths_Å": {"H109–O106": 0.96}, "stiff_vibrations_per_cm": [1642, 3812, 3912], "bonded_neighbours_Å": {"O106": "H112 0.96, H109 0.96", "H109": "O106 0.96"}, "bader_charges_e": {"O106": -1.13, "H109": 0.57}, "homo_lumo_gap_eV": {"r²SCAN+rVV10": 7.22, "HSE06-D3(BJ)": 7.97}}]}, "structures": {"about": "Positions in Å of the reacting groups and the atoms that hold them, with the vacuum along +z. The slab is periodic in its plane, so two bonded atoms may be printed a cell apart. The minima and saddles are r²SCAN+rVV10's.", "the path's start": "O80 1.78 6.37 14.96; O82 1.81 3.17 14.98; O83 1.79 9.77 14.96; O84 -3.76 6.45 14.96; O85 -1.00 8.04 14.78; O90 -1.03 4.78 14.58; Zn92 0.87 8.08 15.39; Zn94 0.67 4.75 15.57; Zn97 -2.01 9.61 15.47; Zn102 -1.85 6.37 15.38; O103 0.73 8.11 17.43; O105 -0.34 3.06 16.70; O106 -0.55 5.98 16.93; H109 0.21 7.24 17.46; H112 -0.86 5.32 17.56; S115 -1.83 10.08 17.72; H116 0.07 8.79 17.67; H117 -2.55 9.04 18.20", "the saddle": "O80 1.85 6.37 14.86; O82 1.79 3.18 14.99; O83 1.79 9.79 14.95; O84 -3.78 6.47 14.90; O85 -0.89 8.00 14.72; O90 -1.08 4.87 14.71; Zn92 0.95 8.05 15.32; Zn94 0.74 4.79 15.52; Zn97 -2.02 9.49 15.43; Zn102 -1.88 6.49 15.53; O103 1.31 7.84 17.34; O105 -0.43 2.94 16.80; O106 -0.04 5.84 17.04; H109 0.72 6.94 17.41; H112 -0.31 5.19 17.69; S115 -2.49 8.31 17.41; H116 0.92 8.50 17.91; H117 -1.27 8.01 17.89", "the path's end": "O80 1.87 6.41 14.81; O82 1.80 3.10 14.95; O83 1.78 9.76 14.99; O84 -3.85 6.44 14.84; O85 -0.88 8.00 14.66; O90 -1.00 4.94 14.84; Zn92 0.90 8.03 15.46; Zn94 0.90 4.79 15.38; Zn97 -2.01 9.45 15.44; Zn102 -1.98 6.55 15.45; O103 0.87 7.64 17.37; O105 -0.52 2.93 16.91; O106 1.13 5.08 17.36; H109 0.97 6.07 17.54; H112 0.40 4.52 17.69; S115 -2.29 8.01 17.35; H116 1.43 8.18 17.93; H117 -0.95 7.95 17.62"}, "notes_on_the_results": {"doubts": ["The old group bridged, but at the path's end S115 has no bond to Zn92 and Zn94. ", "At the path's start S115–H116 parted already. No saddle was located for that, and one may lie higher.", "By the surface after the step, Zn96–S115, Zn97–S115 and O103–H117 formed, and S115–H117 parted too. The equation doesn't show that, and the energies include it.", "One of the potential's lowest adsorbed complexes reacted as DFT relaxed it, by this step or another, so there may be a way with no barrier, or a deeper well before the saddle.", "The barrier counts from the path's start, in which a bond has already changed, and which lies 1.33 eV below the whole adsorbed gas."]}, "run_times": ["search for the step's paths with the learned potential PET-MAD and D3(BJ) (117 atoms): 3,800 s on 16 vCPUs (AMD EPYC).", "first guesses at the step's saddles with the learned potential PET-MAD and D3(BJ) (117 atoms): 368 s on 16 vCPUs (AMD EPYC).", "searches for saddles and their ends with a learned potential, and not DFT, 3 runs (117 atoms): 17 to 403 s each on one shared H100.", "turning groups about their bonds, with no energies: 3 s on 4 vCPUs (AMD EPYC).", "relaxations with a learned potential, and not DFT, 2 runs (114 to 117 atoms): 15 to 27 s each on one shared H100.", "checks of the proposed structures with the learned potential PET-MAD and D3(BJ), 2 runs (117 atoms): 62 to 295 s each on 8 vCPUs (AMD EPYC, Intel Xeon).", "r²SCAN+rVV10 relaxation in our DFT code, with the learned potential PET-MAD choosing the steps, 11 runs (114 to 117 atoms): 33 to 320 s each on 16 vCPUs (AMD EPYC, Intel Xeon).", "r²SCAN+rVV10 single point in our DFT code, with a search for lower electronic states, 14 runs (114 to 117 atoms): 41 to 163 s each on 16 vCPUs (AMD EPYC, AMD EPYC 9755, Intel Xeon, Intel Xeon 6975P-C, Intel Xeon Platinum 8259CL).", "r²SCAN+rVV10 relaxation of a molecule in our DFT code, with the learned potential PET-MAD choosing the steps, 2 runs (3 atoms): 14 to 19 s each on 8 vCPUs (AMD EPYC).", "r²SCAN+rVV10 single point of a molecule in our DFT code, with a search for lower electronic states, 2 runs (3 atoms): 17 to 20 s each on 8 vCPUs (AMD EPYC).", "r²SCAN+rVV10 search for saddles and their ends in our DFT code, with the learned potential PET-MAD choosing the steps (117 atoms): 1,015 s on 16 vCPUs (AMD EPYC).", "search for the lowest product with the learned potential PET-MAD and D3(BJ) (117 atoms): 228 s on 16 vCPUs (AMD EPYC).", "rev-vdW-DF2 single point in our DFT code, with a search for lower electronic states, 3 runs (114 to 117 atoms): 43 to 90 s each on 16 vCPUs (AMD EPYC, Intel Xeon).", "RPBE single point in our DFT code, with a search for lower electronic states, 3 runs (114 to 117 atoms): 28 to 41 s each on 16 vCPUs (AMD EPYC, AMD EPYC 9755).", "HSE06-D3(BJ) single point in our DFT code, with a search for lower electronic states, 2 runs (114 to 117 atoms): 15 to 16 s each on one H100.", "ωB97M-V single point in our DFT code, with a search for lower electronic states, 2 runs (114 to 117 atoms): 24 to 44 s each on one H100.", "rev-vdW-DF2 single point of a molecule in our DFT code, with a search for lower electronic states, 2 runs (3 atoms): 12 to 22 s each on 8 vCPUs (AMD EPYC, AMD EPYC 9755).", "RPBE single point of a molecule in our DFT code, with a search for lower electronic states, 2 runs (3 atoms): 6 to 15 s each on 8 vCPUs (AMD EPYC, AMD EPYC 9755).", "HSE06-D3(BJ) single point of a molecule in our DFT code, with a search for lower electronic states, 2 runs (3 atoms): 11 to 14 s each on 8 vCPUs (AMD EPYC, AMD EPYC 9755).", "ωB97M-V single point of a molecule in our DFT code, with a search for lower electronic states, 2 runs (3 atoms): 30 to 69 s each on 8 vCPUs (AMD EPYC, AMD EPYC 9755).", "HSE06-D3(BJ) single point in our DFT code, with a search for lower electronic states (114 atoms): 16 s on one H200.", "ωB97M-V single point in our DFT code, with a search for lower electronic states (114 atoms): 21 s on one H200.", "rev-vdW-DF2 single points on 4 structures in our DFT code, with a search for lower electronic states (117 atoms): 348 s on 16 vCPUs (Intel Xeon).", "RPBE single points on 4 structures in our DFT code, with a search for lower electronic states (117 atoms): 292 s on 16 vCPUs (Intel Xeon).", "HSE06-D3(BJ) single points on 4 structures in our DFT code, with a search for lower electronic states (117 atoms): 66 s on one H100.", "ωB97M-V single points on 4 structures in our DFT code, with a search for lower electronic states (117 atoms): 92 s on one H100.", "r²SCAN+rVV10 force constants by finite differences in our DFT code, 6 runs (114 to 117 atoms): 812 to 2,559 s each on 16 vCPUs (AMD EPYC, Intel Xeon, Intel Xeon 6975P-C).", "r²SCAN+rVV10 force constants by finite differences in our DFT code, 2 runs (3 atoms): 31 to 55 s each on 8 vCPUs (AMD EPYC, AMD EPYC 9755)."]}